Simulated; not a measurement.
{"formula": "C14H8N2S2", "space_group": "P2_1/c", "property": "Bader charges", "method": {"name": "r²SCAN+rVV10, with Bader's analysis of the density", "program": "our DFT code", "known_error": "In our tests on over 100 crystals, our DFT code's and VASP's mean charges of an element differed by 0.01 e in the median, and by about 0.3 e at most, in perchlorates, where our DFT code's match a calculation with all the electrons."}, "notes": ["Sites are numbered by element in the order of the structure's list, and are given only where an element's atoms differ by 0.05 e or more.", "A Bader charge is not an oxidation state: in a salt it's usually smaller, and in an alloy it also counts how the atoms share the space.", "Our own script averages the atoms' charges, and gives any maximum of the density on a bond between two like atoms of a non-metal or metalloid to those atoms.", "The remaining notes are on the crystal's structure and ground state.", "In a crystal of molecules, the gap in r²SCAN+rVV10 was typically 35 to 45% narrower than by G₀W₀ in our tests."], "structure": {"cell": {"a": 8.757, "b": 5.952, "c": 11.359, "beta": 110.7}, "sites": [["C", "4e", 0.0506, 0.0952, 0.0274], ["C", "4e", 0.1992, 0.1049, 0.6647], ["C", "4e", 0.2124, 0.1158, 0.544], ["C", "4e", 0.2789, 0.5612, 0.2508], ["C", "4e", 0.3063, 0.5438, 0.0097], ["C", "4e", 0.3717, 0.7172, 0.2148], ["C", "4e", 0.3848, 0.7089, 0.0953], ["H", "4e", 0.2678, 0.5671, 0.3427], ["H", "4e", 0.315, 0.5346, 0.9171], ["H", "4e", 0.4359, 0.6519, 0.7798], ["H", "4e", 0.4588, 0.6664, 0.5707], ["N", "4e", 0.128, 0.212, 0.969], ["S", "4e", 0.0748, 0.1801, 0.1801]], "relaxed_in": "r²SCAN+rVV10", "starting_structure": "a measured one from the Crystallography Open Database"}, "values": {"mean_charges_e": {"C": 0.1, "H": 0.07, "N": -1.26, "S": 0.31}, "charges_of_unlike_sites_e": {"C1": 0.54, "C2": -0.23, "C3": 0.48, "C4": 0.0, "C5": -0.03, "C6": -0.04, "C7": -0.04}, "mean_basin_volumes_Å3": {"C": 10.3, "H": 6.5, "N": 15.9, "S": 23.8}}, "ground_state": {"method": "r²SCAN+rVV10", "program": "our DFT code", "energy_above_hull_meV_per_atom": 213, "magnetic_order": "none"}, "run_times": {"this_property": ["Our DFT code, r²SCAN+rVV10 single point with Bader charges (52 atoms, 80 k-points): 24 s on 16 vCPUs (AMD EPYC)."]}}